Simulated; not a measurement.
{"formula": "ScTa2B6", "space_group": "P6/mmm", "property": "optical response and colour of a metal", "method": {"name": "r²SCAN", "program": "dft", "known_error": "In our tests on 21 metals, its reflectance near 633 nm missed the measured one by 4 percentage points in the median, but by 19 to 28 in copper, TiN and AuAl₂, and in an earlier test by 38 in VN."}, "notes": ["The spectrum is that of independent particles, without local fields or spin–orbit coupling. The free electrons' damping isn't calculated, but taken as 0.1 eV. The transitions between bands are smeared by 0.1 eV, and their lifetimes, which would smooth peaks and dips, are left out.", "A reflectance is a flat surface's at normal incidence, and the colour is that of its mirror reflection in daylight. They and ε are means over polarisations. The film is free-standing and has that mean ε, and the sunlight is AM1.5G. The sphere is far smaller than the wavelength, and a value for a range is a mean over photon energy.", "The lowest plasmon is taken as the first energy at which ε₁ rises through zero with an ε₂ under 2, or under 5 if that zero is sharp. The strongest peak of energy loss can lie far higher. Over 8 eV ε₁ often grazes zero, so the plasmon can be many eV wide, and another zero could have counted. Its energy hasn't been tested against measurement."], "caution": "The crystal's structure or ground state is in some doubt; see the notes after the results.", "structure": {"cell": {"a": 5.354, "c": 3.353}, "sites": [["Sc", "1a", 0, 0, 0], ["Ta", "2c", "1/3", "2/3", 0], ["B", "6k", 0.3337, 0, 0.5]], "relaxed_in": "r²SCAN", "starting_structure": "a calculated one from the Alexandria database"}, "values": {"unscreened_plasma_energy_of_free_electrons_eV": 6.51, "least_unscreened_plasma_energy_over_polarisations_eV": 6.42, "polarisation_of_plasmon_and_onset": "none, as they are those of the mean ε", "lowest_plasmon_eV": 22.81, "interband_onset_eV": null, "reflectance_percent": {"450 nm": 48, "550 nm": 51, "633 nm": 53, "650 nm": 54}, "permittivity_at_633_nm": {"ε1": -1.2, "ε2": 17}, "interband_ε2": {"0.5 eV": 47, "0.75 eV": 32, "1 eV": 23, "1.25 eV": 19, "1.5 eV": 19, "2 eV": 16, "3 eV": 13, "5 eV": 8.2}, "plasmonic_quality_−ε1/ε2_at_633_nm": 0.07, "colour_CIELAB": {"L*": 77, "a*": 1, "b*": 3, "C*": 3}, "sunlight_absorbed_by_an_opaque_piece_percent": 38, "daylight_through_a_10_nm_film_percent": 27, "width_of_hyperbolic_range_eV": 0.0, "absorption_of_a_small_sphere_in_water_um2_per_um3": {"400 to 700 nm": 16, "700 to 1350 nm": 5.9}, "mean_interband_ε2_from_800_to_2500_nm": 26}, "ground_state": {"method": "r²SCAN", "program": "dft", "energy_above_hull_meV_per_atom": 15, "magnetic_order": "none"}, "notes_on_the_results": {"notes": ["The free electrons' plasma energy is 6.51 eV (6.6 across c and 6.4 along c). The mean ε₁ first rises through zero at 2.39 eV, but with an ε₂ of 16 that is too damped to count as a plasmon. The lowest zero that is sharp, or has little loss, is the plasmon at 22.81 eV.", "Up to 8 eV, the mean ε₂ of the transitions between bands has local peaks of 54 at 0.4 eV and 9.8 at 5.9 eV. It is already over 1 at 0.3 eV, the lowest energy that is looked at, so no onset is given. A clear window, in which it stays under 1 just above the plasmon, is looked for only where the plasmon lies under 5 eV.", "At 633 nm, by axis, ε is −2.9 + 15i across c and 2.2 + 21i along c.", "The absorption of a small sphere of it in water has no strong, clear peak between 0.5 and 5 eV, but rises to 51 μm² per μm³ by 5 eV. The sphere's plasmon needs ε₁ near −3.5 and a small ε₂.", "From 1.65 eV to 2.77 eV, ε₁ is negative for one polarisation and positive for another, and that is the widest of several such stretches. But to count as hyperbolic it has to be larger in size than ε₂ in both, and no such range is 0.05 eV wide. Within that stretch it comes nearest at 1.96 eV, where ε is −2.9 + 15i across c and 2.2 + 21i along c.", "The remaining notes are on the crystal's structure and ground state.", "The crystal lies 15 meV per atom above another structure of this formula, one from our own calculations in space group R-3m."]}, "run_times": {"this_property": ["r²SCAN single point with independent-particle optics (9 atoms, 832 k-points, 45 empty bands, k·p interpolation between the k-points): 6.7 min on 4 vCPUs (Intel Xeon)."]}}